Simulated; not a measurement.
{"formula": "Ca3Mg2Sb4", "space_group": "C2/m", "property": "Mössbauer parameters", "of": {"nucleus": "121Sb"}, "method": {"name": "r²SCAN+rVV10", "program": "dft", "known_error": "In our tests its isomer shifts missed 16 measured ones by 0.5 mm/s on average, and its quadrupole couplings missed 83 measured ones of various elements, three of them Sb's, by 10% in the median."}, "notes": ["The parameters are for atoms at rest. Velocities are for the γ ray of 37.13 keV. The coupling is eQVzz, for the ground level's tabulated quadrupole moment Q of −543 mb (Stone, IAEA, INDC(NDS)-0833, 2021). A site's number counts its element's sites in the structure's order.", "The isomer shift is against InSb, from the density at the nucleus by a straight line that is fitted to the measured shifts of 16 sites. In our tests that line put InSb itself at +0.47 mm/s, and not at zero. How well it ranks similar crystals hasn't been tested.", "Spin–orbit coupling is left out, which can move the gradients at and beside Sb. In our tests it moved some heavy elements' by next to nothing, and Bi's in Bi₂Se₃ by over half.", "Where the asymmetry is near 1, the signs and Vzz's axis say little."], "structure": {"cell": {"a": 16.514, "b": 4.586, "c": 7.404, "beta": 112.9}, "sites": [["Ca", "2a", 0, 0, 0], ["Ca", "4i", 0.1397, 0, 0.5637], ["Mg", "4i", 0.3259, 0, 0.019], ["Sb", "4i", 0.212, 0, 0.2247], ["Sb", "4i", 0.4971, 0, 0.6913]], "relaxed_in": "r²SCAN+rVV10", "starting_structure": "a calculated one from the Alexandria database"}, "values": {"sites": {"Sb1": {"isomer_shift_mm_per_s": 1.26, "quadrupole_coupling_mm_per_s": -0.81, "Vzz_1e21_V_per_m2": 1.85, "asymmetry": 0.92, "Vzz_axis": "along b"}, "Sb2": {"isomer_shift_mm_per_s": 0.54, "quadrupole_coupling_mm_per_s": -18.47, "Vzz_1e21_V_per_m2": 42.1, "asymmetry": 0.04, "Vzz_axis": "towards a neighbouring Sb"}}, "mean_isomer_shift_mm_per_s": 0.9}, "ground_state": {"method": "r²SCAN+rVV10", "program": "dft", "energy_above_hull_meV_per_atom": 50, "magnetic_order": "none"}, "notes_on_the_results": {"notes": ["By Löwdin's projections, Sb1's valence shell holds 1.68 s and 4.56 p electrons, of which the p orbital along the axis of Vzz holds 1.51 electrons, and the two across it 1.52 each on average; Sb2's valence shell holds 1.64 s and 4.05 p electrons, of which the p orbital along the axis of Vzz holds 1.01 electrons, and the two across it 1.52 each on average. These counts move charge from anions to cations, so they compare only between sites with like neighbours, and to about 0.03 electron. In our tests such counts followed large changes of a gradient, but not always those of about 10%. In a few test crystals an s electron was worth about −19 mm/s of shift, and a p electron +1."]}, "run_times": {"this_property": ["r²SCAN+rVV10 single point with electric field gradients, 2 runs (9 atoms): 15 s (972 k-points) and 33 s (1,536 k-points) on 16 vCPUs (AMD EPYC).", "r²SCAN+rVV10 single point (9 atoms, 384 k-points): 21 s on 16 vCPUs (AMD EPYC).", "Together these used 18 vCPU-minutes."]}}